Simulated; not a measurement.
{"formula": "C4H4CuN3O3", "space_group": "Pnma", "property": "relaxed structure and formation energy", "method": {"name": "r²SCAN+rVV10", "program": "dft", "known_error": "On molecular and organic crystals with hydrogen in our tests, none with a Hubbard U, it put 14 formation energies 0.1 eV per atom below their measured enthalpies, and made volumes 5% too small, on average. Its competing phases and elements may have used any of our builds. Put on one zero, their energies agreed within 0.13 meV per atom in nine of ten, but about one magnetic run in fifty ended in another state."}, "notes": ["The hull is built from a list of measured and predicted phases of these elements, in the same method. Most of those were relaxed by a learned potential and then loosely by DFT, which in a few left the potential's cell as it was.", "In our tests the cohesive energies of 22 transition metals missed by 0.4 eV per atom on average, and a compound carries its elements' errors in proportion.", "The formation energy leaves out zero-point energy, which matters with so much hydrogen.", "An organic compound can lie far above the hull and still keep, since its bonds change only over high barriers.", "The groups are judged by their atoms' distances, and leave out bonds to metals.", "A label such as C1 counts that element's sites, in the structure's order.", "The formation energy is relative to fcc Cu, graphite, O₂ molecules, N₂ molecules and H₂ molecules.", "Our list of phases has no other structure of this formula, so none was compared.", "r²SCAN binds monovalent Cu in oxides too weakly against divalent Cu and the metal, by about 0.1 eV for each Cu atom in our test against measurement. So it makes Cu₂O unstable against CuO and Cu, though the real one is stable.", "r²SCAN+rVV10 puts Cu's and Ag's filled d levels too high, so such a compound's gap is typically 0.6 to 1.1 eV too narrow, and can close."], "structure": {"cell": {"a": 8.135, "b": 6.48, "c": 11.394}, "sites": [["Cu", "4c", 0.0748, 0.25, 0.1603], ["C", "8d", 0.0815, 0.1436, 0.8406], ["C", "8d", 0.1801, 0.6437, 0.0856], ["O", "4c", 0.118, 0.25, 0.3537], ["O", "4c", 0.3569, 0.25, 0.1812], ["O", "4c", 0.4447, 0.25, 0.0002], ["N", "4c", 0.4728, 0.25, 0.1068], ["N", "8d", 0.0523, 0.5341, 0.1276], ["H", "8d", 0.1889, 0.0567, 0.814], ["H", "8d", 0.215, 0.0597, 0.5524]], "relaxed_in": "r²SCAN+rVV10", "before_relaxation": {"source": "a measured one from the Crystallography Open Database", "space_group": "Pnma", "cell": {"a": 7.991, "b": 6.58, "c": 12.051}, "sites": [["Cu", "4c", 0.0578, 0.25, 0.1559], ["C", "8d", 0.0946, 0.1446, 0.8435], ["C", "8d", 0.173, 0.6454, 0.0931], ["O", "4c", 0.1302, 0.25, 0.3601], ["O", "4c", 0.3683, 0.25, 0.1814], ["O", "4c", 0.4416, 0.25, 0.0091], ["N", "4c", 0.4813, 0.25, 0.1081], ["N", "8d", 0.0417, 0.5389, 0.1276], ["H", "8d", 0.1912, 0.0754, 0.823], ["H", "8d", 0.2325, 0.0767, 0.5682]]}}, "values": {"formation_energy_eV_per_atom": -0.128, "energy_above_hull_meV_per_atom": 481, "cohesive_energy_eV_per_atom": 4.61, "band_gap_eV": 1.06, "gap_is_direct": true, "least_direct_gap_eV": 1.06, "density_g_per_cm3": 2.27, "volume_Å3_per_atom": 10.01, "magnetic_order": "none", "covalent_groups_of_non_metals_per_formula_unit": {"C4H4N2": 1, "NO3": 1}, "dimensions_of_bonding": 2, "is_polar": false, "nearest_neighbours_Å": {"C–H": 1.08, "O–N": 1.24, "C–N": 1.35, "Cu–N": 1.89}, "neighbours": {"Cu": "2 N at 1.89 Å (155° apart) and 3 O (1 at 2.23, 1 at 2.31 and 1 at 2.53 Å)", "C1 and C2": "1 H at 1.08 Å, 1 N at 1.35 Å and 1 C at 1.38 Å (N–C–C 122°)", "O1": "1 N at 1.26 Å and 1 Cu at 2.23 Å (N–O–Cu 102°)", "O2": "1 N at 1.27 Å and 2 Cu at 2.31 and 2.53 Å", "O3": "1 N at 1.24 Å", "N1": "3 O (1 at 1.24, 1 at 1.26 and 1 at 1.27 Å)", "N2": "2 C at 1.35 Å (116° apart) and 1 Cu at 1.89 Å", "H1 and H2": "1 C at 1.08 Å"}, "shortest_distances_of_other_pairs_Å": {"Cu–C": 2.82}, "lowest_mixture_of_other_formulas": [{"formula": "C3H3O3N3", "space_group": "C2/c", "share_of_atoms": 0.4, "formation_energy_eV_per_atom": -0.711, "structure_is_from": "the Materials Project"}, {"formula": "NH4HCO3", "space_group": "Pccn", "share_of_atoms": 0.333, "formation_energy_eV_per_atom": -0.965, "structure_is_from": "the Materials Project"}, {"formula": "C", "share_of_atoms": 0.133}, {"formula": "N2", "space_group": "P4_2/mnm", "share_of_atoms": 0.067, "formation_energy_eV_per_atom": -0.047, "structure_is_from": "the Materials Project"}, {"formula": "Cu", "share_of_atoms": 0.067}], "energy_above_that_mixture_meV_per_atom": 481}, "measured": ["The calculation began from the structure of COD 7024837 (doi:10.1039/b922039a).", "Measured: volume 10.56 Å³/atom (293 K, diffraction)."], "notes_on_the_results": {"notes": ["DFT reaches this structure both by itself and after a learned potential has taken the relaxation's first steps. No distortion of lower symmetry was looked for, except any that an order of spins or orbitals brings, so the crystal may be unstable against one.", "Its volume ends 5% smaller than in the measured structure from which it began. The calculation leaves out thermal and zero-point expansion.", "Through its 3 O, Cu shares an edge with 1 N, and corners with 2 Cu (Cu–O–Cu 140°) and 1 N. Through its 3 O, N1 shares an edge with 1 Cu, and a corner with 1 Cu. That count leaves out C.", "The strongest bonds, judged by their lengths, form layers, and the shortest contact between those is O–H at 2.59 Å. Between atoms other than H it is N–N at 3.06 Å.", "The relaxed crystal is itself among the listed phases, and the Materials Project or the COD lists a sample in its space group.", "No moments survive from a start with parallel spins.", "The band gap is direct, at Γ. The valence bands are as high at a point near k = (0, 0.15, 0), to within 0.01 eV. Here k is in the reciprocal axes of the conventional cell."]}, "run_times": {"relaxation_and_ground_state": ["The learned potential PET-MAD, first guess at the structure, which DFT may not use (60 atoms): 26 s on 4 vCPUs (AMD EPYC).", "r²SCAN+rVV10 single point, 2 runs (60 atoms, 18 k-points, spin-polarised): 15 to 19 s each on 16 vCPUs (AMD EPYC).", "r²SCAN+rVV10 relaxation, 4 runs (60 atoms): from 9 s (12 k-points, 5 steps) to 44 s (36 k-points, 11 steps) on 16 vCPUs (AMD EPYC), summing to 96 s.", "r²SCAN+rVV10 single point with band energies, 2 runs (60 atoms, 18 k-points): 6 s (bands at 11 k-points) and 23 s (bands at 54 k-points) on 16 vCPUs (AMD EPYC).", "Together these used 44 vCPU-minutes."]}}